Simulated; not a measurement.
{"formula": "Si", "space_group": "P6/mmm", "property": "electric field gradients and quadrupole couplings", "method": {"name": "r²SCAN", "program": "dft", "known_error": "In our tests on 74 crystals, 83 quadrupole couplings of various elements lay typically 10% from the measured ones, and within 25% four times in five, though small ones can be far off."}, "notes": ["The gradients are for atoms at rest. Vzz is the tensor's principal value of largest size. A site's number counts its element's sites in the structure's order.", "The remaining notes are on the crystal's structure and ground state.", "The gap in r²SCAN is typically 20 to 30% too narrow, by our tests."], "caution": "The crystal's structure or ground state is in some doubt; see the notes after the results.", "values": {"sites": {"Si1": {"Vzz_1e21_V_per_m2": 0.128, "asymmetry": 0.0, "Vzz_axis": "along c (towards a neighbouring Si)"}, "Si2": {"Vzz_1e21_V_per_m2": -1.3, "asymmetry": 0.35, "Vzz_axis": "along c"}, "Si3": {"Vzz_1e21_V_per_m2": -0.93, "asymmetry": 0.26, "Vzz_axis": "at right angles to c"}, "Si4": {"Vzz_1e21_V_per_m2": 1.14, "asymmetry": 0.69, "Vzz_axis": "at 61° to its shortest bond (to Si)"}, "Si5": {"Vzz_1e21_V_per_m2": -0.66, "asymmetry": 0.47, "Vzz_axis": "towards a neighbouring Si"}}}, "structure": {"cell": {"a": 10.179, "c": 10.341}, "sites": [["Si", "4h", "1/3", "2/3", 0.3877], ["Si", "6j", 0.2421, 0, 0], ["Si", "6m", 0.1325, 0.265, 0.5], ["Si", "12n", 0.3805, 0, 0.1867], ["Si", "12o", 0.2094, 0.4188, 0.3121]], "relaxed_in": "r²SCAN", "starting_structure": "a calculated one from the Alexandria database"}, "ground_state": {"method": "r²SCAN", "program": "dft", "energy_above_hull_meV_per_atom": 111, "magnetic_order": "none"}, "notes_on_the_results": {"notes": ["By Löwdin's projections, Si2's p orbital along the axis of Vzz holds 0.92 electrons, and the two across it 0.91 each on average; Si3's p orbital along the axis of Vzz holds 0.94 electrons, and the two across it 0.92 each on average; Si4's p orbital along the axis of Vzz holds 0.92 electrons, and the two across it 0.93 each on average. These counts move charge from anions to cations, so they compare only between sites with like neighbours, and to about 0.03 electron. In our tests an imbalance of under 0.2 electron followed the gradient poorly.", "The remaining notes are on the crystal's structure and ground state.", "Another structure of this formula, a measured one (COD 4104917) in space group Fd-3m, lies 111 meV per atom below the crystal."]}, "run_times": {"this_property": ["r²SCAN single point with electric field gradients (40 atoms, 4×4×4 k-mesh): 11 s on 16 vCPUs (AMD EPYC).", "r²SCAN single point (40 atoms, 4×4×4 k-mesh): 22 s on 16 vCPUs (AMD EPYC).", "Together these used 8.8 vCPU-minutes."]}}